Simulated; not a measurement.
{"material": "Pm-3m PrHg(110) on R-3m SrSn₂As₂(0001)", "family": "joints between two conductors", "design": {"substrate": "SrSn2As2", "film": "PrHg", "fit": 1}, "method": "One abrupt interface between two stoichiometric slabs in vacuum, at 0 K, with the film strained to the substrate. Indices are on the axes of each space group's standard setting. Each crystal was relaxed beforehand in r²SCAN+rVV10 in VASP. The learned potential PET-MAD ranked its faces and endings, and with D3 chose the arrangement, and but for magnetic metals and some other magnets set the film's thinning and inner displacements and each slab's far face, which DFT holds as they are. r²SCAN+rVV10 in our DFT code (PAW, 480 eV, dipole correction) relaxed up to 6 Å on each side of the interface, and the same atoms of each slab alone, for up to three pairs of endings. The values are those of the pair with the highest work of separation less the cost of its two cuts, which is the potential's less what the bare slabs gain in DFT.", "check_against_measurements": {"summary": "The works were compared with published values for 30 pairs. The 6 pairs of solid elements, whose values rest on estimated surface energies, were 0.27 J/m² off (root mean square), but the 24 of a metal on a carbide, nitride or boride, mostly measured as liquid drops and then raised by 28% (the median by which the solid metals' calculated surface energies exceed their liquids' measured surface tensions), were 1.3 J/m² too high on average, and their differences hardly beat predicting none (1.15 against 1.26 J/m²). The work functions of 41 faces, nearly all of elements, were 0.31 eV off, and 0.11 eV too low on average. Works between other compounds, and the distance, are unchecked. About a fifth of the library was added after this comparison: most of its magnets, ordered alloys and semimetals, every crystal of over 24 atoms, and those with Pr, Nd or a noble gas.", "properties": {"work of separation": {"bar": "missed, with an error in a change of 1.18 J/m², against a bar of 0.45 and 1.44 for predicting no change", "least_change_taken_as_resolved": "1.45 J/m²"}, "contact potential": {"bar": "missed, with an error in a change of 0.41 eV, against a bar of 0.30 and 0.82 for predicting no change", "least_change_taken_as_resolved": "0.45 eV"}}}, "warnings": ["The 4f electrons of Pr are held in the core, as for a trivalent atom, by pslibrary's PAW files with an added f projector that was set by agreement with VASP.", "Nothing tests how far the two crystals would react in time, or whether this interface could be grown. Other faces, endings or oxygen contents can give very different values."], "caution": "Some of these results are doubtful; see the notes after them.", "substrate": {"formula": "SrSn2As2", "space_group": "R-3m", "lattice_lengths_A": [4.23, 4.23, 26.685], "face": "(0001)", "cells_in_the_ending": 1, "outer_planes_before_relaxing": "Sn, As at 1.4 Å", "on_the_relaxed_bare_face": "each element's outermost atom lies at a depth of 0.0 Å for Sn, 1.4 Å for As and 3.4 Å for Sr", "bare_work_function_eV": 3.76}, "film": {"formula": "PrHg", "space_group": "Pm-3m", "lattice_lengths_A": [3.825, 3.825, 3.825], "face": "(110)", "cells_in_the_ending": 1, "outer_planes_before_relaxing": "PrHg, PrHg at 2.7 Å", "on_the_relaxed_bare_face": "each element's outermost atom lies at a depth of 0.0 Å for Pr and 0.3 Å for Hg", "note": "The lattice lengths are the unstrained crystal's, and the bare levels the strained film's.", "bare_work_function_eV": 3.25}, "fit": "4 cells of PrHg(110) on 5 of SrSn₂As₂(0001), with [001] along [10-10], in 77.5 Å² and 90 atoms; the film is strained by −2.3% and −4.2% in the plane and +3.9% along its normal", "values": {"work_of_separation_J_per_m2": 1.09, "shortest_distance_across_A": 2.85, "contact_potential_eV": -0.52}, "standard_errors": {"contact_potential_eV": 0.21}, "definitions": {"work_of_separation_J_per_m2": "The energy to part the interface into two relaxed slabs, with the film still strained.", "shortest_distance_across_A": "The shortest distance between an atom of the substrate and one of the film.", "contact_potential_eV": "The film's work function less the substrate's, on the bare faces that join.", "standard_errors": "Rough allowances for tied endings, a field in a slab, charge in r²SCAN's bands or a semimetal's gap on the k-mesh. They aren't statistical, and leave out the method's own error."}, "search": ["the learned potential PET-MAD, with D3's dispersion, relaxed 32 placings, and has a work of separation of 1.20 J/m² for this one", "SrSn₂As₂ ends, before relaxing and in one cell of its face, in Sn, As at 1.4 Å", "PrHg ends, before relaxing and in one cell of its face, in PrHg, PrHg at 2.7 Å", "the potential has no spin, and was given La in place of Pr"], "other_endings": [], "bonding": "shortest distance across 2.85 Å (Hg–Sn, the film's atom first); contacts within 1.17 times their covalent radii and 0.7 Å of both atoms' shortest: Hg–Sn 3.9 per nm² at 2.85–2.98 Å, Pr–As 2.6 per nm² at 3.09–3.17 Å, Pr–Sn 12.9 per nm² at 3.22–3.65 Å", "structure": {"cell_A": [[0.0, 7.326, 0.0], [-10.574, -3.663, 0.0], [0.0, 0.0, 43.2]], "symbols": "Sn As Sr As Sn Sn As Sr As Sn Sn As Sr As Sn Sn As Sr As Sn Sn As Sr As Sn Sn As Sr As Sn Sn As Sr As Sn Sn As Sr As Sn Sn As Sr As Sn Sn As Sr As Sn Pr Hg Pr Hg Pr Hg Pr Hg Pr Hg Pr Hg Pr Hg Pr Hg Pr Hg Pr Hg Pr Hg Pr Hg Pr Hg Pr Hg Pr Hg Pr Hg Pr Hg Pr Hg Pr Hg Pr Hg", "substrate_atoms": 50, "positions_from_the_learned_potential_A": [[-8.46, 2.44, 6.62], [-8.46, 0.0, 8.01], [-6.35, 1.22, 9.94], [-8.46, 2.44, 11.91], [-6.34, 3.66, 13.27], [-6.34, 1.22, 15.51], [-8.46, 2.44, 16.86], [-8.47, -0.0, 18.72], [-6.32, 1.14, 20.69], [-8.3, 2.48, 21.93], [-4.23, 2.44, 6.62], [-4.23, 0.0, 8.01], [-2.12, 1.22, 9.94], [-4.23, 2.44, 11.91], [-2.11, 3.66, 13.27], [-2.11, 1.22, 15.51], [-4.23, 2.44, 16.86], [-4.22, -0.05, 18.73], [-2.13, 1.21, 20.74], [-4.29, 2.42, 21.94], [-6.35, -1.22, 6.62], [-6.34, 3.67, 8.01], [-4.23, 4.89, 9.94], [-6.34, -1.22, 11.91], [-4.23, -0.0, 13.27], [-4.23, 4.88, 15.51], [-6.34, -1.22, 16.86], [-6.34, 3.68, 18.8], [-4.27, 4.9, 20.95], [-6.47, -1.16, 22.25], [-0.0, 2.44, 6.62], [-0.0, 0.0, 8.01], [-8.46, -2.44, 9.94], [-10.57, -1.22, 11.91], [-8.46, -0.0, 13.27], [-8.46, -2.44, 15.51], [-10.57, -1.22, 16.86], [-0.0, 0.01, 18.73], [-8.53, -2.39, 20.84], [-0.26, 2.61, 22.04], [-2.12, 6.11, 6.62], [-2.12, 3.67, 8.01], [-0.0, 4.89, 9.94], [-2.11, 6.11, 11.91], [-0.0, 7.33, 13.27], [-10.57, 1.22, 15.51], [-2.11, 6.11, 16.86], [-2.14, 3.7, 18.81], [-10.53, 1.31, 20.78], [-1.44, 6.61, 22.6], [-9.42, 1.25, 36.58], [-6.77, -0.58, 36.14], [-6.78, 1.25, 33.37], [-9.42, -0.58, 33.84], [-9.42, 1.25, 30.62], [-6.78, -0.58, 30.62], [-6.94, 1.24, 27.83], [-9.42, -0.68, 27.22], [-9.76, 1.18, 24.43], [-6.9, -0.4, 25.15], [-4.13, 1.25, 36.58], [-1.49, 6.75, 36.14], [-1.49, 1.25, 33.37], [-4.13, -0.58, 33.84], [-4.13, 1.25, 30.62], [-1.49, 6.74, 30.62], [-1.37, 1.32, 27.98], [-4.11, -0.54, 27.78], [-4.15, 1.14, 24.96], [-1.44, -0.38, 25.45], [-9.42, -2.41, 36.58], [-6.77, 3.08, 36.14], [-6.78, 4.91, 33.37], [-9.42, 3.09, 33.84], [-9.42, -2.41, 30.62], [-6.78, 3.08, 30.62], [-6.71, 4.92, 27.7], [-9.42, 3.12, 27.31], [-9.17, -2.56, 24.28], [-6.69, 3.0, 25.09], [-4.13, 4.92, 36.58], [-1.49, 3.08, 36.14], [-1.49, 4.91, 33.37], [-4.13, 3.09, 33.84], [-4.13, 4.91, 30.62], [-1.49, 3.08, 30.62], [-1.52, 4.84, 27.77], [-4.16, 2.98, 27.68], [-4.01, 4.9, 24.17], [-1.54, 2.87, 25.15]], "relaxed_positions_A": [[-8.46, 2.44, 6.62], [-8.46, 0.0, 8.01], [-6.35, 1.22, 9.94], [-8.46, 2.44, 11.91], [-6.34, 3.66, 13.27], [-6.34, 1.22, 15.51], [-8.46, 2.44, 16.86], [-8.48, -0.04, 18.8], [-6.35, 1.09, 20.68], [-8.37, 2.35, 21.93], [-4.23, 2.44, 6.62], [-4.23, 0.0, 8.01], [-2.12, 1.22, 9.94], [-4.23, 2.44, 11.91], [-2.11, 3.66, 13.27], [-2.11, 1.22, 15.51], [-4.23, 2.44, 16.86], [-4.17, -0.03, 18.84], [-1.99, 1.35, 20.85], [-4.28, 2.35, 21.89], [-6.35, -1.22, 6.62], [-6.34, 3.67, 8.01], [-4.23, 4.89, 9.94], [-6.34, -1.22, 11.91], [-4.23, 0.0, 13.27], [-4.23, 4.88, 15.51], [-6.34, -1.22, 16.86], [-6.36, 3.67, 18.89], [-4.25, 4.85, 20.93], [-6.37, -1.25, 22.2], [-0.0, 2.44, 6.62], [-0.0, 0.0, 8.01], [-8.46, -2.44, 9.94], [-10.57, -1.22, 11.91], [-8.46, 0.0, 13.27], [-8.46, -2.44, 15.51], [-10.57, -1.22, 16.86], [0.03, 0.05, 18.81], [-8.5, -2.45, 20.96], [-0.95, 3.27, 22.53], [-2.12, 6.11, 6.62], [-2.12, 3.67, 8.01], [-0.0, 4.89, 9.94], [-2.11, 6.11, 11.91], [0.0, 7.33, 13.27], [-10.57, 1.22, 15.51], [-2.11, 6.11, 16.86], [-2.13, 3.7, 18.83], [-10.57, 1.34, 20.66], [-1.48, 6.54, 22.53], [-9.47, 1.2, 36.46], [-6.82, -0.64, 36.02], [-6.82, 1.19, 33.25], [-9.47, -0.63, 33.73], [-9.47, 1.19, 30.51], [-6.82, -0.64, 30.51], [-7.01, 1.15, 27.69], [-9.44, -0.87, 27.21], [-9.51, 1.24, 24.74], [-6.8, -0.74, 25.11], [-4.18, 1.2, 36.46], [-1.53, 6.69, 36.02], [-1.54, 1.19, 33.25], [-4.18, -0.63, 33.73], [-4.18, 1.19, 30.51], [-1.54, 6.69, 30.51], [-1.47, 1.2, 27.93], [-4.14, -0.61, 27.67], [-4.25, 1.15, 24.91], [-1.41, -0.34, 25.34], [-9.47, -2.47, 36.46], [-6.82, 3.02, 36.02], [-6.82, 4.85, 33.25], [-9.47, 3.03, 33.73], [-9.47, -2.47, 30.51], [-6.82, 3.02, 30.51], [-6.71, 4.84, 27.69], [-9.4, 3.23, 27.23], [-9.34, -2.47, 23.94], [-6.71, 3.19, 25.04], [-4.18, 4.86, 36.46], [-1.53, 3.02, 36.02], [-1.54, 4.85, 33.25], [-4.18, 3.03, 33.73], [-4.18, 4.86, 30.51], [-1.54, 3.02, 30.51], [-1.49, 4.87, 27.69], [-4.18, 3.0, 27.5], [-3.79, 4.79, 24.07], [-1.49, 2.77, 25.32]], "largest_force_eV_per_A": 0.066}, "notes_on_the_results": {"warnings": ["SrSn₂As₂ has few states at its Fermi level, which its faces, strain or doping can therefore move, and it's calculated without spin–orbit coupling. On this k-mesh its slab shows a gap of 0.41 eV, within which that level is unsure, and the standard errors allow half of it.", "The joined cell has rearranged, moving an atom of Sn in SrSn₂As₂ by 1.3 Å, and another search could end elsewhere.", "In the joined cell, through much of the slab of PrHg, some distances between neighbours have changed by about 0.4 Å beyond any strain, so it may no longer have the structure that is named."]}, "run_times": ["structure search with the learned potential PET-MAD and D3 (90 atoms): 139 s on 16 vCPUs (AMD EPYC).", "r²SCAN+rVV10 relaxation of a slab in our DFT code, 3 runs (40 to 90 atoms): 45 to 627 s each on 16 vCPUs (Intel Xeon).", "r²SCAN+rVV10 single point of a slab in our DFT code (90 atoms): 342 s on 60 vCPUs (Intel Xeon).", "r²SCAN+rVV10 single point of a slab in our DFT code, 2 runs (40 to 50 atoms): 229 to 235 s each on 16 vCPUs (Intel Xeon)."]}